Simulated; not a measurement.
{"formula": "CaMoF5", "space_group": "C2/c", "property": "refractive index and optical absorption", "method": {"name": "r²SCAN+U by independent particles, moved to HSE06's gap, without excitons, local fields, phonons or spin–orbit coupling", "program": "dft", "known_error": "We have no test on magnets, and in our tests on 54 other crystals with direct gaps over 1.2 eV, it missed the refractive index measured below the gap by 3% on average."}, "notes": ["In a magnet one shift for all transitions is crude, and those within an ion's own shell, which colour many such crystals, are missing.", "The onsets share the error of HSE06's gap. In our one test on a magnet of a 4d or 5d metal HSE06's gap was about 2 eV wider than the measured one, and in 44 magnetic insulators of 3d metals it missed by 0.7 eV on average.", "Coordinates of k are in the reciprocal axes of the conventional cell.", "The remaining notes are on the crystal's structure and ground state.", "The gap in r²SCAN+U may be too narrow, but a U on Mo or W can also open a gap in a crystal that is really a metal.", "r²SCAN+U can choose the wrong magnetic order, or give one to a crystal that really has none."], "caution": "Some of these results are doubtful; see the notes after them.", "structure": {"cell": {"a": 9.272, "b": 6.746, "c": 7.821, "beta": 114.61}, "sites": [["Ca", "4e", 0, 0.4625, 0.25], ["Mo", "4a", 0, 0, 0], ["F", "4e", 0, 0.1056, 0.25], ["F", "8f", 0.0108, 0.3035, 0.9684], ["F", "8f", 0.2399, 0.0263, 0.6253]], "relaxed_in": "r²SCAN+U (U = 2.7 eV on Mo)", "starting_structure": "a calculated one from the Alexandria database"}, "values": {"refractive_index_at_long_wavelengths": 1.51, "electronic_permittivity": 2.28, "refractive_index_at_589_nm": 1.52, "refractive_index_at_589_nm_by_polarisation": {"along c": 1.51, "along b": 1.52, "perpendicular to the bc plane": 1.54}, "birefringence_at_long_wavelengths": 0.03, "birefringence_at_589_nm": 0.031, "abbe_number": 58, "onset_of_direct_absorption_at_1_per_μm_eV": 4.88, "onset_above_band_gap_eV": 1.16, "onset_of_direct_absorption_at_10_per_μm_eV": 7.94, "direct_absorption_at_589_nm_per_μm": 0, "efficiency_of_an_ideal_solar_cell_0.5_μm_thick_by_direct_absorption_percent": 0.0}, "ground_state": {"method": "r²SCAN+U", "program": "dft", "energy_above_hull_meV_per_atom": 32, "magnetic_order": "ferromagnetic", "kind_of_order_is_decided_in_this_method": false}, "notes_on_the_results": {"notes": ["Every transition is moved up by 0.02 eV, which makes the least direct gap 3.80 eV, as in HSE06. The band gap in HSE06 is 3.72 eV, and without a phonon or the flip of a spin nothing is absorbed between the two.", "The transition across r²SCAN+U's least direct gap, at the zone-boundary point k = (1, 0, 0), is forbidden or nearly so: its Kane energy 2|p|²/m is under 0.01 eV. No transition at that point up to 3.0 eV higher has a mean Kane energy of 1 eV.", "Direct absorption that is under 1 per μm, but can still matter in a thick piece, begins at the least direct gap of 3.80 eV.", "Some polarisation reaches 1 per μm at 4.74 eV, but from 6.13 to 6.29 eV none does, and only at 7.09 eV do they all. The first polarisation lies at 8° from c and the last along b, 90° apart. In between, the strongest absorption falls back to 0.69 per μm, at 6.18 eV.", "Up to 11 eV, the mean ε₂, smoothed, has a peak of 2.8 at 10.5 eV.", "A weaker band lies below the main absorption, and the onset at 1 per μm may be either's.", "The remaining notes are on the crystal's structure and ground state.", "The magnetic order is undecided, since the lowest states are too close to rank with confidence.", "The gap depends on the order: in r²SCAN+U and on the same k-points, another state, with opposed spins and no net moment, has a gap that is 0.44 eV wider."]}, "run_times": {"this_property": ["HSE06 single point with band energies (14 atoms, 30 k-points, bands at 5 k-points, spin-polarised): 40 s on 16 vCPUs (AMD EPYC).", "PBEsol+U single point (14 atoms, 15 k-points, spin-polarised): 11 s on 4 vCPUs (AMD EPYC).", "HSE06 single point (14 atoms, 30 k-points, spin-polarised): 85 s on 16 vCPUs (AMD EPYC).", "r²SCAN+U single point with independent-particle optics, 2 runs (14 atoms, 192 k-points, spin-polarised): 31 s (1 k-point for the optics, 46 empty bands) and 10 min (67 empty bands) on 16 vCPUs (AMD EPYC).", "Together these used 3.4 vCPU-hours."]}}